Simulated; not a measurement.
{"formula": "LaCr(AsO4)2", "space_group": "P-3m1", "property": "band gap", "method": {"name": "HSE06, without phonons or spin–orbit coupling", "program": "dft", "known_error": "In our tests on 44 magnetic insulators of 3d metals, HSE06 missed the measured gap, mostly an edge of absorption, by 0.7 eV on average, and was usually too wide."}, "notes": ["Whether the gap is direct is judged in the zone of the magnetic cell, which is twice as large as the crystal's primitive cell and folds its bands.", "Excitations within a partly filled d shell can absorb light far below this gap.", "The remaining notes are on the crystal's structure and ground state.", "r²SCAN+U can choose the wrong magnetic order, or give one to a crystal that really has none."], "values": {"band_gap_eV": 4.82, "gap_type": "direct", "least_direct_gap_eV": 4.82, "sizes_of_the_largest_moments_within_atomic_spheres_μB": {"Cr": 2.44}}, "structure": {"cell": {"a": 5.335, "c": 6.779}, "sites": [["La", "1a", 0, 0, 0], ["Cr", "1b", 0, 0, 0.5], ["As", "2d", "1/3", "2/3", 0.2378], ["O", "2d", "1/3", "2/3", 0.9915], ["O", "6i", 0.1593, 0.8407, 0.3086]], "relaxed_in": "r²SCAN+U (U = 1 eV on Cr)", "starting_structure": "a calculated one from the Alexandria database"}, "ground_state": {"method": "r²SCAN+U", "program": "dft", "energy_above_hull_meV_per_atom": 90, "band_gap_eV": 3.26, "magnetic_order": "antiferromagnetic"}, "run_times": {"this_property": ["HSE06 single point with band energies (24 atoms, 24 k-points, bands at 8 k-points, spin-polarised): 78 s on 16 vCPUs (AMD EPYC)."]}}